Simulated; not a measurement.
{"formula": "NiVO3", "space_group": "P-1", "property": "relaxed structure and formation energy", "method": {"name": "r²SCAN+U (U = 2.4 eV on Ni and 1 eV on V)", "program": "dft", "known_error": "On oxides and halides with a U in our tests, it missed measured formation enthalpies by 0.03 eV per atom and volumes by 1% on average. Its competing phases and elements may have used any of our builds. Put on one zero, their energies agreed within 0.13 meV per atom in nine of ten, but about one magnetic run in fifty ended in another state."}, "notes": ["A learned potential took the relaxation's first steps, and DFT finished it. No distortion of lower symmetry was looked for, except any that an order of spins or orbitals brings, so the crystal may be unstable against one.", "The hull is built from a list of measured and predicted phases of these elements, in the same method. Most of those were relaxed by a learned potential and then loosely by DFT, which in a few left the potential's cell as it was.", "The energies of the metals with a U, and of O₂, F₂ and Cl₂, each have a shift that is fitted to measured formation enthalpies.", "A label such as O1 counts that element's sites, in the structure's order.", "The formation energy is relative to Ni's fitted energy, V's fitted energy and O₂'s fitted energy.", "The relaxed crystal is itself among the listed phases, one from the Materials Project.", "Its gap is called direct or indirect in the zone of the magnetic cell, which is twice as large as the crystal's primitive cell and folds its bands.", "In our tests on oxides, the gap in r²SCAN with a U missed measured ones by 0.5 eV on average, and was about as often too wide as too narrow.", "r²SCAN+U can choose the wrong magnetic order, or give one to a crystal that really has none."], "caution": "Some of these results are doubtful; see the notes after them.", "structure": {"cell": {"a": 4.896, "b": 4.982, "c": 5.366, "alpha": 62.64, "beta": 64.54, "gamma": 61.33}, "sites": [["Ni", "2i", 0.1519, 0.148, 0.0522], ["V", "2i", 0.3571, 0.3385, 0.4433], ["O", "2i", 0.0723, 0.4438, 0.2618], ["O", "2i", 0.265, 0.9367, 0.7364], ["O", "2i", 0.4596, 0.7284, 0.2599]], "relaxed_in": "r²SCAN+U (U = 2.4 eV on Ni and 1 eV on V)", "before_relaxation": {"source": "a calculated one from the Materials Project", "space_group": "P1", "cell": {"a": 5.041, "b": 5.051, "c": 5.437, "alpha": 90.42, "beta": 116.83, "gamma": 119.58}, "sites": [["Ni", "1a", 0, 0, 0], ["Ni", "1a", 0.4103, 0.7019, 0.1156], ["V", "1a", 0.408, 0.1987, 0.6032], ["V", "1a", 0.9933, 0.499, 0.4917], ["O", "1a", 0.2053, 0.3994, 0.311], ["O", "1a", 0.2146, 0.2899, 0.7825], ["O", "1a", 0.4983, 0.0991, 0.3086], ["O", "1a", 0.4982, 0.9299, 0.7887], ["O", "1a", 0.8576, 0.5652, 0.7875], ["O", "1a", 0.9047, 0.8003, 0.3129]]}}, "values": {"formation_energy_eV_per_atom": -1.977, "energy_above_hull_meV_per_atom": 12, "band_gap_eV": 1.17, "gap_is_direct": false, "least_direct_gap_eV": 1.2, "density_g_per_cm3": 5.33, "volume_Å3_per_atom": 9.82, "magnetic_order": "antiferromagnetic", "kind_of_order_is_decided_in_this_method": true, "net_moment_μB_per_formula_unit": 0.0, "dimensions_of_bonding": 3, "is_polar": false, "nearest_neighbours_Å": {"V–O": 1.78, "Ni–O": 2.01}, "neighbours": {"Ni": "6 O at 2.01 to 2.14 Å [NiO₆ octahedron, angles 77 to 100°]", "V": "6 O at 1.78 to 2.15 Å [VO₆ octahedron, uneven bonds, angles 79 to 104°]", "O1": "2 V at 1.78 and 2.15 Å and 2 Ni at 2.05 and 2.12 Å", "O2": "2 V at 1.87 and 2.01 Å and 2 Ni at 2.01 and 2.14 Å", "O3": "2 V at 1.94 and 1.98 Å and 2 Ni at 2.04 and 2.06 Å"}, "shortest_distances_of_other_pairs_Å": {"Ni–V": 2.8, "V–V": 2.83, "Ni–Ni": 2.88}, "lowest_mixture_of_other_formulas": [{"formula": "Ni3V2O8", "space_group": "Cmce", "share_of_atoms": 0.52, "formation_energy_eV_per_atom": -1.895, "structure_is_from": "the Materials Project"}, {"formula": "V3O5", "space_group": "P-1", "share_of_atoms": 0.32, "formation_energy_eV_per_atom": -2.519, "structure_is_from": "the Materials Project"}, {"formula": "NiO", "space_group": "Fm-3m", "share_of_atoms": 0.16, "formation_energy_eV_per_atom": -1.234, "structure_is_from": "the Materials Project"}], "energy_above_that_mixture_meV_per_atom": 12}, "notes_on_the_results": {"notes": ["The crystal's relaxation began in space group P1 with 10 atoms in the primitive cell, and ended within 0.03 Å of the higher symmetry of space group P-1.", "Through its 6 O, Ni shares a face with 1 V, edges with 3 Ni, and corners with 9 V. Through its 6 O, V shares a face with 1 Ni, edges with 3 V, and corners with 9 Ni.", "Without a learned potential's first steps, DFT ends in a similar structure, which isn't clearly lower.", "No other structure of this formula was found to lie lower.", "Occupations of the d shells' natural orbitals, out of 1 for each spin, with U = 2.4 eV on Ni and 1 eV on V: Ni, majority 1.00 × 3, 0.99 × 2 and minority 0.99 × 3, 0.17, 0.13; V, majority 0.97, 0.36, 0.29, 0.24, 0.23 and minority 0.32, 0.28, 0.18, 0.17, 0.13.", "The electrons with a U may settle in several states, and this is the lowest that a search found in this cell."]}, "run_times": {"relaxation_and_ground_state": ["The learned potential PET-OMat, first guess at the structure, which DFT may not use (10 atoms): 10 s on 4 vCPUs (Intel Xeon).", "r²SCAN+U single point, 14 runs: from 9 s (10 atoms, 210 k-points, light settings) to 28 s (10 atoms, 108 k-points, spin-polarised) on 4 vCPUs, summing to 4.6 min.", "r²SCAN+U single point, 76 runs (spin-polarised): from 9 s (10 atoms, 216 k-points, light settings) to 60 s (20 atoms, 224 k-points) on 16 vCPUs, summing to 24 min.", "r²SCAN+U search for the lowest filling of the orbitals, 4 runs (spin-polarised, light settings): from 21 s (20 atoms, 18 k-points) to 74 s (10 atoms, 3×3×3 k-mesh) on 4 vCPUs (AMD EPYC), summing to 3.0 min.", "r²SCAN+U relaxation, 7 runs (spin-polarised): from 36 s (10 atoms, 448 k-points, 2 steps) to 64 s (20 atoms, 60 k-points, 12 steps) on 16 vCPUs, summing to 5.6 min.", "r²SCAN+U relaxation, 4 runs (spin-polarised): from 2.8 min (10 atoms, 108 k-points, 12 steps) to 6.2 min (20 atoms, 60 k-points, 16 steps) on 16 vCPUs (AMD EPYC), summing to 18 min.", "r²SCAN+U single point, 5 runs (spin-polarised, light settings): from 20 s (10 atoms, 210 k-points) to 44 s (20 atoms, 105 k-points) on 16 vCPUs (AMD EPYC), summing to 2.6 min.", "r²SCAN+U single point with band energies, 3 runs (20 atoms, 224 k-points, spin-polarised): from 21 s (bands at 30 k-points) to 50 s (bands at 196 k-points) on 16 vCPUs, summing to 94 s.", "Together these used 14 vCPU-hours."]}}